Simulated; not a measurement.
{"formula": "K3TaF8", "space_group": "P6_3mc", "property": "lattice thermal conductivity", "of": {"temperature_K": 600}, "method": {"name": "the phonons' Boltzmann equation with three-phonon, four-phonon and isotope scattering, and wave-like tunnelling between branches, on forces from r²SCAN", "program": "The DFT code, phono3py 4.13 and FourPhonon 1.3, with our own scripts for the force constants", "known_error": "In our tests near 300 K, some in PBEsol, crystals that were too anharmonic for this method or had imaginary modes came out at 0.3 to 4 times the measured value."}, "notes": ["An element's sites are numbered in the order in which the structure lists them.", "Wavevectors q are in the reciprocal axes of the conventional cell.", "The values leave out spin–orbit coupling.", "The remaining notes are on the crystal's structure and ground state.", "The gap of a halide in r²SCAN is typically 25 to 35% too narrow, by our tests."], "caution": "Some of these results are doubtful; see the notes after them.", "structure": {"cell": {"a": 8.227, "c": 6.242}, "sites": [["K", "6c", 0.1542, 0.8458, 0], ["Ta", "2b", "1/3", "2/3", 0.4953], ["F", "2a", 0, 0, 0.258], ["F", "2b", "1/3", "2/3", 0.8099], ["F", "6c", 0.2008, 0.7992, 0.5733], ["F", "6c", 0.438, 0.562, 0.2889]], "relaxed_in": "r²SCAN", "starting_structure": "a measured one from the Crystallography Open Database"}, "values": {"conductivity_W_per_m_K": null}, "ground_state": {"method": "r²SCAN", "program": "dft", "energy_above_hull_meV_per_atom": 0, "magnetic_order": "none"}, "notes_on_the_results": {"notes": ["The conductivity isn't settled, since at 600 K the calculated widths of its phonons are on average 27.8% of their frequencies, counting none as over 100%, and we trust this perturbation theory only up to 8%. Without four-phonon scattering, whose calculated rates are unsure once they are so high, the mean width would be 11.0%. The fitted force constants give no imaginary phonon.", "The solution itself came to 0.52 W/(m K), as a mean over directions. That and the figures below may be far off, and count as no values. In our tests, crystals that were too anharmonic mostly came out at 0.4 to 0.9 times their measured conductivities, but CuI at 4 times. The force constants were fitted to the forces in 58 randomly displaced supercells, with Born charges found by perturbation theory with r²SCAN.", "By direction, the solution came to 0.51 W/(m K) in the plane of a and b, and 0.54 along c.", "The heat capacity is 2.61 MJ/(m³ K). In displacements as large as classical thermal motion's, the cubic forces are 27% of the harmonic ones. The strongest bonds set that figure, which says little of a loosely held atom. Over all the modes, most of which carry little heat, the phonons' widths are on average 27.8% of their frequencies, and would be 11.0% without four-phonon scattering. Four-phonon collisions make 47% of the scattering of those that carry the heat.", "Half of the heat is carried by phonons below 32 cm⁻¹, and nine tenths below 297, in a spectrum that reaches 634 and whose widest gap runs from 383 to 450. Half is carried by free paths of over 1.1 nm, in modes that hold 0.55% of the heat capacity. Half is carried by phonons that are faster than 1.7 km/s, and half by those that live longer than 0.82 ps. These medians follow whichever modes still carry the heat, so more scattering can raise them.", "By frequency, in steps of 100 cm⁻¹ from zero, the shares of the heat are 77, 7, 7, 3, 1 and 6%. By branch, counted from the lowest at each wavevector, the first 6 carry 23, 24, 21, 1, 0 and 1%, and the other 66 together 29%.", "These are the 8 modes with the largest shares of the heat on this mesh of 175 wavevectors, each with its number of equivalent wavevectors, its frequency, speed and lifetime, and their joint share: branch 3 at q = (1/5, 0, 0), ×6, 33 cm⁻¹, 3.1 km/s, 1.2 ps, 9.0%; branch 2 at q = (1/5, 0, 1/7), ×12, 23 cm⁻¹, 1.7 km/s, 2.5 ps, 9.0%; branch 3 at q = (0, 0, 1/7), ×2, 26 cm⁻¹, 3.2 km/s, 3.3 ps, 7.3%; branch 1 at q = (1/5, 0, 1/7), ×12, 22 cm⁻¹, 1.7 km/s, 1.9 ps, 6.8%; branch 2 at q = (1/5, 0, 0), ×6, 17 cm⁻¹, 1.7 km/s, 2.5 ps, 5.5%; branch 1 at q = (1/5, 0, 0), ×6, 17 cm⁻¹, 1.7 km/s, 2.3 ps, 5.0%; branch 3 at q = (1/5, 0, 1/7), ×12, 39 cm⁻¹, 2.6 km/s, 0.42 ps, 3.4%; branch 2 at q = (0, 0, 1/7), ×2, 14 cm⁻¹, 1.8 km/s, 4.3 ps, 2.9%. The modes nearest Γ also stand for the longer waves that the mesh misses, so their shares, and those of the lowest frequencies, depend on the mesh. The four-phonon rates are sampled at random, so the lifetime and share of a mode that is scattered mostly that way can be far off.", "It would be 26% higher without four-phonon scattering, the same with one isotope of each element, and the same by relaxation times, which treat every collision as resisting the flow. Tunnelling between modes gives 81% of it, or 0.42 W/(m K), which is left out of the shares of the heat above. Our own correction for the longest sound waves, which phono3py's mesh samples poorly, gives 4% of the conductivity. In grains of 100 nm, whose walls scatter every phonon, it is 0.51 W/(m K), or 98% as much. That includes 0.42 W/(m K) of tunnelling, which was calculated again with the walls' scattering added to the modes' widths. Of the heat in those grains, tunnelling aside, half is carried below 33 cm⁻¹ and nine tenths below 299, and the lowest three branches carry 67%. With tunnelling, the conductivity within such a grain is 0.51 W/(m K) along a, 0.51 along b and 0.53 along c. Tunnelling isn't calculated again for the mean values without four-phonon scattering and with one isotope of each element, but is held at 0.42 W/(m K).", "By the fitted force constants, the lowest optical mode at Γ is 48 cm⁻¹, with 65% of its kinetic energy on F (55% on F4 and 10% on F3) and 28% on Ta; and the lowest mode of the waves that double the cell, at M, is 35 cm⁻¹, moving the atoms mostly along c, with 50% of its kinetic energy on Ta, 37% on F (16% on F4 and 15% on F3) and 13% on K. Under 40 cm⁻¹ the fit can be off by tens of cm⁻¹, and can hide a weak instability. A mode can be low because its atoms are heavy, so these shares needn't show which atom is held most loosely.", "At 600 K its phonons are strongly damped. Heat then also shifts their frequencies, which is left out, and can change the value by a third or more.", "A separate calculation of its harmonic spectrum, by frozen waves, found no imaginary mode at its own wavevectors."]}, "run_times": {"this_property": ["Drawing of randomly displaced supercells: 2 s on 4 vCPUs (Intel Xeon).", "r²SCAN single point, 60 runs: from 7 s (96 atoms, 2 k-points) to 39 s (120 atoms, 2×2×2 k-mesh) on 16 vCPUs (AMD EPYC), summing to 15 min.", "r²SCAN single point, 2 runs (72 atoms, 2 k-points): 18 to 19 s each on 4 vCPUs (AMD EPYC).", "r²SCAN DFPT permittivity and Born charges with their ground state (24 atoms, 36 k-points, further k-points of its own for the field's response): 16 s on 16 vCPUs (AMD EPYC).", "phono3py and FourPhonon, phonon Boltzmann transport with three-phonon scattering and randomly sampled four-phonon processes, after a fit of force constants to given forces (24 atoms, 175 three-phonon q-points): 2.9 min on 16 vCPUs (AMD EPYC).", "Together these used 4.9 vCPU-hours."]}}